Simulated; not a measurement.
{"formula": "Sr2CuF6", "space_group": "Cmce", "property": "orbital make-up of the electronic states", "method": {"name": "r²SCAN, with Löwdin's projections of the states", "program": "our DFT code", "known_error": "In our tests on 61 crystals, our DFT code and VASP agreed within 0.05 eV on a centre and 1 point on a share nine times in ten, but another choice of orbitals often changes a share by 10 to 60% of itself, and typically moves a centre by 0.1 eV, or by 0.3 for an early metal's d and 0.7 for a metal's p."}, "notes": ["Our DFT code projects the states on free atoms' orbitals, made orthogonal by Löwdin's method, and our own script averages over energy, so counts and shares are approximate.", "A shell's centre is the mean energy of the middle 80% of its filled states, over all its element's atoms, and its marks are the means around their 10% and 90% points. Its count includes its share of the bonds, so a formally empty shell has one too.", "What a shell has below the lowest energy that is counted, as in the 2s bands of N, O and F, is left out, so its count can be short.", "Energies are from the valence-band top, and states are counted down to −12 eV. A shell may have gaps between its marks, so its centre is a mean and needn't be a level. Weight in a distant band can pull a mark far out, and the centre too.", "The shares of the highest filled and the lowest empty state are means over any states that are degenerate with them. Those within 0.3 eV can differ, since a flatter band nearby can outweigh that state.", "The rest of the states lies in shells that aren't named, such as most elements' outer s, or in no orbital, as between the atoms. Most metals' empty p shells aren't projected on, so their neighbours' counts and shares take in part of that weight.", "The empty d shell of Sr is projected on for the shares, and not for the counts.", "The d shell of Sr is wide enough to take in part of the neighbours' states, so its weight in the filled states can be too high.", "The remaining notes are on the crystal's structure and ground state.", "r²SCAN can choose the wrong magnetic order, or give one to a crystal that really has none."], "caution": "The crystal's structure or ground state is in some doubt; see the notes after the results.", "values": {"filled_shells": {"Cu 3d": {"electrons_per_atom": 9.1, "centre_eV": -1.27, "lower_mark_eV": -4.2, "upper_mark_eV": -0.1}, "F 2p": {"electrons_per_atom": 5.8, "centre_eV": -2.75, "lower_mark_eV": -4.2, "upper_mark_eV": -1.5}}, "shares_within_0.3_eV_of_the_valence_band_top_percent": {"Cu 3d": 65, "F 2p": 30, "Sr 4d": 1, "the rest": 4}, "shares_within_0.3_eV_of_the_conduction_band_bottom_percent": {"Cu 3d": 72, "F 2p": 24, "Sr 4d": 1, "the rest": 3}, "shares_of_the_highest_filled_state_percent": {"Cu 3d": 80, "F 2p": 15, "the rest": 6}, "shares_of_the_lowest_empty_state_percent": {"Cu 3d": 72, "F 2p": 23, "Sr 4d": 2, "the rest": 3}, "other_spins_edge_below_the_valence_band_top_eV": 0.02, "other_spins_edge_above_the_conduction_band_bottom_eV": 2.88, "top_and_bottom_have_opposite_spins": false}, "structure": {"cell": {"a": 16.401, "b": 5.72, "c": 5.716}, "sites": [["Sr", "8d", 0.3384, 0, 0], ["Cu", "4a", 0, 0, 0], ["F", "8e", 0.25, 0.2564, 0.25], ["F", "16g", 0.0805, 0.1667, 0.1671]], "relaxed_in": "r²SCAN", "starting_structure": "a measured one from the Crystallography Open Database"}, "ground_state": {"method": "r²SCAN", "program": "our DFT code", "energy_above_hull_meV_per_atom": 2, "magnetic_order": "ferromagnetic", "kind_of_order_is_decided_in_this_method": false}, "notes_on_the_results": {"notes": ["The remaining notes are on the crystal's structure and ground state.", "Learned potentials relaxed some other structures of this formula and put them higher, and DFT didn't calculate them, so one may still be lower.", "The magnetic order is undecided, since the lowest states are too close to rank with confidence.", "Without a U, the gap in r²SCAN of a compound with moments on an open d shell can be several times too narrow."]}, "run_times": {"this_property": ["Our DFT code, r²SCAN single point with density of states, 2 runs (18 atoms, 5×5×5 k-mesh, 10×10×10 k-mesh for the density of states, spin-polarised): 48 s to 1.8 min each on 16 vCPUs (AMD EPYC).", "Of these, the runs added for the analysis of the shells used 13 vCPU-minutes.", "Of these, the runs added for the analysis of the band edges used 29 vCPU-minutes."]}}